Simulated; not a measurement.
{"formula": "CaZn2(BO3)2", "space_group": "P-3", "property": "band gap", "method": {"name": "HSE06, without phonons or spin–orbit coupling, but for the values that name the coupling", "program": "dft", "known_error": "In our tests on crystals other than halides to which it gave 4 to 6 eV, HSE06 missed 14 measured band gaps by 0.4 eV on average, nearly always too narrow, and 28 edges of absorption by as much, either way."}, "notes": ["HSE06's band edges were sought on its k-mesh, at points where the ground state's bands lie at or near their edges, and where its own levels pointed to a narrower gap. So a place that symmetry doesn't fix is usually taken from those bands, and is only rough.", "Coordinates of k are in the reciprocal axes of the conventional cell."], "structure": {"cell": {"a": 5.063, "c": 5.796}, "sites": [["Ca", "1a", 0, 0, 0], ["Zn", "2d", "1/3", "2/3", 0.2952], ["B", "2d", "1/3", "2/3", 0.757], ["O", "6g", 0.0623, 0.3948, 0.7563]], "relaxed_in": "r²SCAN+rVV10", "starting_structure": "a calculated one from the Alexandria database"}, "values": {"band_gap_eV": 5.18, "gap_type": "indirect", "valence_top_at": "near k = (0.62, −0.25, 0.43)", "conduction_bottom_at": "Γ", "least_direct_gap_eV": 5.59, "least_direct_gap_at": "Γ", "band_gap_with_spin_orbit_eV": 5.18}, "ground_state": {"method": "r²SCAN+rVV10", "program": "dft", "energy_above_hull_meV_per_atom": 122, "band_gap_eV": 3.87, "magnetic_order": "none"}, "notes_on_the_results": {"notes": ["Spin–orbit coupling doesn't change the gap in r²SCAN on this structure, and so is taken not to change HSE06's."]}, "run_times": {"this_property": ["HSE06 single point with band energies (11 atoms, 4×4×4 k-mesh, bands at 2 k-points): 15 s on 16 vCPUs (AMD EPYC).", "r²SCAN single point, 2 runs (11 atoms): 6 s (81 k-points) and 10 s (375 k-points) on 4 vCPUs (AMD EPYC).", "r²SCAN single point with band energies, 2 runs (11 atoms, 81 k-points): 8 s (bands at 57 k-points) and 14 s (bands at 95 k-points) on 4 vCPUs (AMD EPYC).", "r²SCAN+SOC single point with band energies (11 atoms, 81 k-points, with a search for the band edges over many further k-points): 8 s on 16 vCPUs (AMD EPYC).", "Together these used 8.7 vCPU-minutes.", "Of these, the runs added for a study of the band edges with spin–orbit coupling (methods run: r²SCAN, r²SCAN+SOC) used 4.7 vCPU-minutes.", "A calculation may also rest on runs that weren't added for it."]}}